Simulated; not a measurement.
{"formula": "AgPS3", "space_group": "C2/m", "property": "Seebeck coefficient against doping and temperature", "of": {"carriers": "electrons"}, "method": {"name": "Boltzmann equation at a constant relaxation time, on r²SCAN's bands with spin–orbit coupling", "program": "The DFT code and BoltzTraP2 26.3.1", "known_error": "In our only tests with gaps over 1 eV in r²SCAN, on three oxides and TiCoSb, whose gaps reach 2.2 eV, it fell short of all 14 measured coefficients, typically by a third."}, "notes": ["BoltzTraP2 interpolated the bands from 326 k-points that symmetry leaves distinct, and misses further points near the edges by about 1 meV.", "Each mass is that of one parabolic band with as many electrons and the same conductivity or Seebeck coefficient.", "The values without an axis are for grains of all orientations side by side. In so low a symmetry the axes are the conductivity's principal ones, which are found anew at each doping and temperature.", "While one sign of carrier conducts, the coefficient depends on how the relaxation time changes with energy, and not on its length. The second set of values has scattering in proportion to the density of states, which in doped crystals missed measurements by more, nearly always falling short, and sometimes had the wrong sign.", "The highest power factor is sought among the dopings of 10¹⁷ to 10²¹ per cm³ that give the coefficient the carriers' own sign, and leave the Fermi level within 0.5 eV of the gap.", "Doping only moves the Fermi level in the static crystal's bands, which is crude at 10²¹ per cm³. Phonon drag and polarons are left out, and whether the crystal can be so doped or so heated isn't calculated.", "The remaining notes are on the crystal's structure and ground state.", "r²SCAN puts Cu's and Ag's filled d levels too high, so such a compound's gap is typically 0.6 to 1.1 eV too narrow, and can close."], "caution": "Some of these results are doubtful; see the notes after them.", "values": {"net_doping_per_cm3": [1e+18, 1e+19, 1e+20, 1e+21], "seebeck_coefficient_microvolt_per_K": {"300 K": [-551, -354, -168, -50], "600 K": [-644, -446, -253, -100], "900 K": [-700, -503, -307, -134]}, "seebeck_coefficient_with_scattering_by_density_of_states_microvolt_per_K": {"300 K": [-499, -304, -126, -8], "600 K": [-585, -387, -195, -37], "900 K": [-636, -439, -244, -75]}, "seebeck_coefficient_by_axis_microvolt_per_K": {"best conducting": {"300 K": [-561, -364, -178, -59], "600 K": [-660, -462, -269, -119], "900 K": [-721, -524, -328, -155]}, "second": {"300 K": [-541, -344, -158, -34], "600 K": [-624, -426, -232, -74], "900 K": [-673, -476, -280, -106]}, "third": {"300 K": [-549, -352, -169, -50], "600 K": [-644, -446, -252, -83], "900 K": [-686, -491, -294, -103]}}, "conductivity_over_relaxation_time_1e18_per_ohm_m_s": {"300 K": [0.02, 0.2, 1.9, 16], "600 K": [0.018, 0.18, 1.8, 15], "900 K": [0.016, 0.16, 1.6, 14]}, "conductivity_over_relaxation_time_by_axis_1e18_per_ohm_m_s": {"best conducting": {"300 K": [0.025, 0.25, 2.6, 26], "600 K": [0.026, 0.26, 2.6, 25], "900 K": [0.025, 0.25, 2.5, 24]}, "second": {"300 K": [0.024, 0.24, 2.3, 15], "600 K": [0.02, 0.2, 1.9, 13], "900 K": [0.016, 0.16, 1.6, 11]}, "third": {"300 K": [0.0096, 0.096, 0.94, 8.5], "600 K": [0.009, 0.09, 0.89, 7.4], "900 K": [0.0079, 0.079, 0.77, 6.1]}}, "undoped_seebeck_coefficient_microvolt_per_K": {"900 K": -154}, "undoped_seebeck_coefficient_with_scattering_by_density_of_states_microvolt_per_K": {"900 K": -621}, "undoped_seebeck_coefficient_by_axis_microvolt_per_K": {"best conducting": {"900 K": -82}, "second": {"900 K": -391}, "third": {"900 K": -35}}, "undoped_conductivity_over_relaxation_time_1e18_per_ohm_m_s": {"900 K": 0.00079}, "undoped_conductivity_over_relaxation_time_by_axis_1e18_per_ohm_m_s": {"best conducting": {"900 K": 0.0011}, "second": {"900 K": 0.00064}, "third": {"900 K": 0.00061}}, "undoped_carriers_of_each_sign_per_cm3": {"900 K": 2.9e+16}, "fermi_level_above_the_conduction_band_bottom_eV": {"300 K": [-0.1, -0.04, 0.04, 0.21], "600 K": [-0.26, -0.14, -0.01, 0.19], "900 K": [-0.44, -0.26, -0.08, 0.16]}, "conductivity_mass_in_electron_masses": {"300 K": [1.4, 1.4, 1.5, 1.7], "600 K": [1.5, 1.5, 1.6, 1.8], "900 K": [1.7, 1.7, 1.8, 2.0]}, "seebeck_mass_in_electron_masses": {"300 K": [1.6, 1.6, 1.6, 1.7], "600 K": [1.6, 1.6, 1.6, 1.8], "900 K": [1.7, 1.7, 1.7, 1.7]}, "highest_power_factor_over_relaxation_time_1e10_W_per_m_K2_s": {"300 K": 5.7, "600 K": 16, "900 K": 25}, "doping_at_that_power_factor_per_cm3": {"300 K": 2e+20, "600 K": 6e+20, "900 K": 7e+20}, "seebeck_coefficient_at_that_power_factor_microvolt_per_K": {"300 K": -134, "600 K": -127, "900 K": -154}, "gap_of_these_bands_eV": 1.56}, "structure": {"cell": {"a": 11.604, "b": 7.022, "c": 7.064, "beta": 129.31}, "sites": [["Ag", "4g", 0, 0.23, 0], ["P", "4i", 0.1523, 0, 0.5886], ["S", "4h", 0, 0.2215, 0.5], ["S", "4i", 0.2, 0, 0.3601], ["S", "4i", 0.3227, 0, 0.9469]], "relaxed_in": "r²SCAN", "starting_structure": "a measured one from the Crystallography Open Database"}, "ground_state": {"method": "r²SCAN", "program": "dft", "energy_above_hull_meV_per_atom": 6, "magnetic_order": "none"}, "notes_on_the_results": {"notes": ["The bands have a gap of 1.56 eV, against a gap of 1.56 eV without spin–orbit coupling.", "Within 0.3 eV of their bottom, the conduction bands have minima at the zone-boundary point k = (0, 0, 0.5) (one valley). Here k is in the reciprocal axes of the conventional cell. Valleys with a barrier of under 15 meV between them count as one.", "The undoped values hang on the gap, and the coefficient above all on the assumption that electrons and holes have the same relaxation time. At 900 K they hold only for a perfect crystal, since a real one's defects can outnumber so few carriers. At 900 K the coefficient can be tens of μV/K off, since the sums count no state over 18 kT from the Fermi level. At 300 and 600 K the gap is too wide for the sums to give them.", "The remaining notes are on the crystal's structure and ground state.", "Its volume ends 5% larger than in the measured structure from which it began, which is beyond the usual error."]}, "run_times": {"this_property": ["r²SCAN+SOC single point with band energies, 3 runs (10 atoms, 48 k-points): from 8 s (bands at 8 k-points) to 49 s (bands at 301 k-points) on 16 vCPUs (AMD EPYC), summing to 72 s.", "BoltzTraP2, band interpolation and Boltzmann transport (10 atoms, 8 bands, 326 irreducible k-points): 6 s on 4 vCPUs (AMD EPYC).", "BoltzTraP2, band interpolation and search for valleys (10 atoms, 8 bands, 326 irreducible k-points): 3 s on 4 vCPUs (AMD EPYC).", "Together these used 20 vCPU-minutes."]}}